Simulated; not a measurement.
{"material": "amorphous SiO₂/largely crystalline HfO₂ with an oxide layer of 75% Li and 25% Na", "family": "dipole layers between amorphous silica and largely crystalline hafnia", "design": {"dopant": "Li", "codopant": "Na", "share": 25}, "added_cations_1e14_per_cm2": {"Li": 5.44, "Na": 1.81}, "method": "Learned potentials made this structure. NEP89 quenched the two films, and PET-MAD relaxed them, and then, with every mass set to 25 u, melted the middle of the stack at 5000 K, held it at 3200 K for 4.5 ps, cooled it to 1400 K in 9 ps and then to 100 K, and relaxed it. r²SCAN at 500 eV (PAW, Γ point, dipole correction) then relaxed it for up to 12 steps, towards 0.12 eV/Å. Atoms tagged 0 stayed where the potentials put them, and those tagged 2 moved as one body. The undoped stacks' and crystalline oxides' values were calculated beforehand in the DFT code, with the same PAW files. A threshold shift is the vacuum step of a blank, which is the same stack with a layer of HfO₂, less this stack's.", "check_against_measurements": "This method missed its check: for six elements, differences between mean shifts were 0.32 V off, where 0.25 was allowed and predicting no change gives 0.44. That supports a large change's direction, and not its size. The other quantities are unchecked. No measured shift was compared for Li. No measured shift was compared for Na.", "limits": "There is no silicon channel, gate metal or fixed charge, and the layer was put at the interface by hand. The potentials have no explicit long-range electrostatics. PET-MAD's energies favour large dipoles more than r²SCAN's do, so it probably exaggerates differences between layers. The slab's free faces can set its gap. The melt's height is fixed by an assumed volume for each oxide, which the added thickness mostly repeats.", "note": "This is one small glass. Its step scatters from glass to glass by 0.6 to 1.2 V, depending on the layer, so only the mean of many is a prediction. A state's shares are as the DFT code divides it among the atoms, and another division would give other shares.", "zero_of_the_shifts": "The blank only adds HfO₂ to HfO₂, which should shift nothing, yet its vacuum step lies 0.26 ± 0.05 V from that of the stack with no layer, for an unknown cause. So the zero of these shifts is unsure by about that much, and those from the blank were mostly more negative than the measured ones.", "threshold_shift_of_all_cells_V": {"mean": -1.028, "standard_error": 0.078, "cells": 127, "mean_from_the_stack_with_no_layer": -0.762}, "r2SCAN": {"vacuum_step_hafnia_less_silica_eV": 0.812, "slab_gap_eV": 3.475, "highest_filled_state_shares": {"Si": 0.0, "O": 0.95, "Hf": 0.05, "Na": 0.0, "Li": 0.0}, "lowest_empty_state_shares": {"Si": 0.22, "O": 0.64, "Hf": 0.1, "Na": 0.01, "Li": 0.03}, "threshold_shift_V": -2.724, "largest_force_left_eV_per_angstrom": 0.039, "dopants": {"Li": {"effective_coordination_number": 3.48, "oxygen_bond_angstrom": 1.941, "share_of_its_oxygens_on_Si": 0.4, "share_of_its_oxygens_on_Hf": 0.8}, "Na": {"effective_coordination_number": 3.48, "oxygen_bond_angstrom": 2.332, "share_of_its_oxygens_on_Si": 0.29, "share_of_its_oxygens_on_Hf": 0.86}}, "Si_O_Si_bridges": 45, "oxygens_on_one_Si": 7, "O_O_bonds": 0}, "structure_from_the_learned_potentials": {"cell_angstrom": [10.5, 10.5, 28.0], "elements": "Si Si O O O O Si Si O Si Si Si O O Si O O O O O Si Si Si O Si Si O O Si Si O Si O O O O O Si Si O O O O O O O O O O O Si O Si O O O Si O O O Si O O O O O O O O Si Si O O O O O O O O Hf Hf O Hf Hf O O Hf O O Hf Hf O O O Hf O O O O O O O Hf O O Hf Hf Hf Hf O O Hf Hf O O O Hf Hf O O O O O O Hf O O Hf Hf O O O O Hf O O Hf O O O Hf O Hf O Na Li O O O Li Na Li Li Li O Li", "tags": "010100010111011111010101011000001110111100011011101101011010000110011010122222112222222112211212121211111112222112212221112122121212211111221111111111111111", "positions_angstrom": [[0.085, 1.847, 6.485], [1.07, 8.133, 9.545], [5.733, 1.923, 9.148], [10.097, 5.064, 12.475], [9.48, 2.924, 5.854], [9.494, 8.159, 6.425], [8.336, 3.964, 6.481], [2.044, 9.731, 12.18], [6.788, 7.422, 6.195], [2.983, 3.578, 11.44], [6.854, 1.951, 10.347], [4.599, 3.173, 13.899], [6.843, 3.628, 5.906], [4.294, 7.312, 12.571], [4.736, 8.505, 11.533], [3.115, 5.165, 11.755], [4.852, 7.614, 17.035], [1.504, 8.822, 10.929], [8.656, 5.58, 6.376], [10.271, 0.769, 14.233], [0.212, 9.227, 6.776], [8.985, 5.951, 13.345], [4.4, 2.756, 8.753], [8.666, 7.565, 12.994], [8.275, 7.118, 6.857], [8.728, 7.2, 9.935], [3.729, 9.773, 11.927], [4.267, 8.167, 5.414], [3.259, 9.254, 6.164], [3.869, 7.798, 8.532], [1.657, 8.867, 6.053], [5.261, 3.991, 6.167], [9.662, 2.356, 12.289], [8.158, 5.858, 10.588], [7.618, 9.842, 13.775], [4.216, 2.88, 5.542], [4.658, 8.087, 9.961], [10.23, 0.86, 12.656], [7.131, 4.96, 11.43], [3.481, 3.277, 9.952], [1.594, 2.156, 5.936], [10.28, 0.24, 6.289], [2.362, 7.375, 8.96], [5.645, 5.543, 11.271], [4.83, 4.848, 13.718], [8.092, 7.309, 8.477], [8.341, 1.563, 9.626], [1.219, 0.638, 11.961], [7.11, 3.459, 10.891], [3.715, 9.208, 7.734], [10.376, 3.669, 11.657], [8.235, 8.548, 10.679], [5.203, 6.975, 6.093], [7.594, 5.136, 12.988], [8.313, 3.641, 8.061], [9.258, 10.209, 11.975], [8.072, 9.0, 12.336], [0.012, 2.103, 8.086], [10.347, 7.113, 9.85], [4.516, 6.73, 7.533], [3.172, 1.799, 6.213], [5.078, 5.465, 5.467], [3.427, 1.845, 7.824], [1.442, 3.328, 11.734], [9.949, 3.7, 10.095], [3.462, 0.288, 5.656], [4.916, 3.97, 7.779], [3.955, 2.748, 12.437], [6.476, 0.981, 11.53], [9.313, 2.744, 8.955], [4.482, 5.73, 12.374], [0.502, 9.185, 8.394], [8.098, 1.194, 16.713], [4.317, 4.271, 20.774], [1.84, 2.516, 22.531], [4.649, 6.021, 22.585], [9.899, 2.514, 22.586], [1.84, 6.018, 22.532], [1.702, 9.265, 13.66], [6.543, 7.731, 18.312], [3.206, 9.518, 21.058], [7.089, 9.52, 22.53], [5.794, 7.767, 22.16], [0.542, 4.263, 22.161], [4.316, 0.769, 20.774], [1.789, 7.769, 20.573], [0.542, 7.764, 22.16], [2.966, 4.406, 17.032], [8.295, 2.498, 18.96], [0.545, 0.764, 22.161], [8.457, 9.517, 21.058], [9.351, 5.986, 14.888], [3.112, 9.531, 18.909], [9.569, 0.765, 20.773], [4.14, 2.782, 17.089], [7.039, 7.764, 20.573], [3.557, 2.853, 15.04], [1.84, 9.516, 22.531], [0.594, 1.102, 16.688], [7.091, 6.02, 22.533], [5.765, 5.888, 18.687], [3.31, 0.869, 16.998], [6.804, 4.199, 18.395], [3.002, 2.638, 18.892], [5.934, 2.241, 14.074], [1.7, 8.008, 18.448], [1.668, 4.258, 18.502], [3.205, 6.02, 21.058], [5.792, 0.767, 22.161], [4.648, 9.517, 22.585], [7.087, 2.516, 22.53], [5.893, 0.265, 13.408], [9.624, 2.494, 17.382], [9.9, 6.015, 22.583], [1.789, 4.267, 20.575], [5.786, 9.785, 17.905], [8.456, 2.514, 21.059], [8.456, 6.015, 21.058], [4.646, 2.521, 22.586], [8.086, 9.441, 18.915], [0.148, 6.991, 17.738], [7.672, 7.267, 16.725], [9.567, 4.263, 20.774], [5.742, 2.293, 18.378], [3.206, 2.52, 21.058], [7.039, 0.766, 20.574], [0.506, 2.456, 18.83], [5.791, 4.268, 22.162], [9.213, 5.872, 17.017], [7.036, 4.269, 20.575], [4.857, 10.007, 14.875], [1.789, 0.77, 20.573], [9.567, 7.766, 20.771], [4.175, 9.49, 16.707], [0.539, 9.64, 18.586], [2.616, 6.107, 18.945], [7.096, 0.71, 18.433], [0.205, 4.286, 17.034], [4.318, 7.769, 20.772], [9.899, 9.515, 22.585], [1.743, 0.759, 18.442], [8.335, 5.775, 18.859], [0.868, 9.941, 15.442], [2.232, 8.776, 16.517], [5.792, 6.075, 15.57], [9.013, 10.271, 10.081], [8.215, 4.011, 16.832], [6.215, 8.946, 12.082], [9.742, 9.1, 15.822], [8.51, 7.994, 15.124], [1.615, 4.112, 15.191], [4.116, 5.947, 17.767], [9.514, 8.937, 17.757], [7.014, 2.947, 15.727], [5.659, 4.05, 16.611], [8.683, 0.108, 15.259]]}, "structure_after_r2SCAN": {"cell_angstrom": [10.5, 10.5, 28.0], "elements": "Si Si O O O O Si Si O Si Si Si O O Si O O O O O Si Si Si O Si Si O O Si Si O Si O O O O O Si Si O O O O O O O O O O O Si O Si O O O Si O O O Si O O O O O O O O Si Si O O O O O O O O Hf Hf O Hf Hf O O Hf O O Hf Hf O O O Hf O O O O O O O Hf O O Hf Hf Hf Hf O O Hf Hf O O O Hf Hf O O O O O O Hf O O Hf Hf O O O O Hf O O Hf O O O Hf O Hf O Na Li O O O Li Na Li Li Li O Li", "tags": "010100010111011111010101011000001110111100011011101101011010000110011010122222112222222112211212121211111112222112212221112122121212211111221111111111111111", "positions_angstrom": [[0.085, 1.847, 6.485], [1.067, 8.123, 9.543], [5.733, 1.923, 9.148], [10.132, 5.007, 12.425], [9.48, 2.924, 5.854], [9.494, 8.159, 6.425], [8.336, 3.964, 6.481], [2.105, 9.701, 12.146], [6.788, 7.422, 6.195], [3.013, 3.564, 11.424], [6.867, 1.919, 10.334], [4.678, 3.111, 13.838], [6.843, 3.628, 5.906], [4.321, 7.281, 12.547], [4.782, 8.471, 11.518], [3.128, 5.146, 11.756], [4.931, 7.495, 16.949], [1.524, 8.794, 10.914], [8.656, 5.58, 6.376], [10.342, 0.682, 14.189], [0.212, 9.227, 6.776], [9.037, 5.9, 13.296], [4.4, 2.756, 8.753], [8.735, 7.504, 12.925], [8.275, 7.118, 6.857], [8.74, 7.163, 9.926], [3.78, 9.746, 11.876], [4.267, 8.167, 5.414], [3.259, 9.254, 6.164], [3.869, 7.798, 8.532], [1.657, 8.867, 6.053], [5.261, 3.991, 6.167], [9.707, 2.285, 12.245], [8.169, 5.805, 10.538], [7.689, 9.771, 13.74], [4.216, 2.88, 5.542], [4.687, 8.061, 9.937], [10.295, 0.795, 12.62], [7.146, 4.927, 11.41], [3.467, 3.308, 9.914], [1.594, 2.156, 5.936], [10.28, 0.24, 6.289], [2.362, 7.375, 8.96], [5.66, 5.509, 11.247], [4.877, 4.795, 13.687], [8.092, 7.309, 8.477], [8.345, 1.553, 9.59], [1.288, 0.607, 11.927], [7.125, 3.418, 10.894], [3.715, 9.208, 7.734], [10.416, 3.608, 11.638], [8.25, 8.514, 10.654], [5.203, 6.975, 6.093], [7.629, 5.106, 12.956], [8.313, 3.641, 8.061], [9.322, 10.152, 11.927], [8.131, 8.95, 12.311], [0.012, 2.103, 8.086], [10.358, 7.082, 9.825], [4.516, 6.73, 7.533], [3.172, 1.799, 6.213], [5.078, 5.465, 5.467], [3.427, 1.845, 7.824], [1.481, 3.276, 11.716], [9.976, 3.679, 10.081], [3.462, 0.288, 5.656], [4.916, 3.97, 7.779], [4.036, 2.732, 12.355], [6.531, 0.883, 11.466], [9.313, 2.744, 8.955], [4.506, 5.698, 12.365], [0.502, 9.185, 8.394], [8.167, 1.113, 16.601], [4.41, 4.152, 20.667], [1.933, 2.397, 22.424], [4.742, 5.902, 22.478], [9.992, 2.395, 22.479], [1.933, 5.899, 22.425], [1.786, 9.196, 13.609], [6.631, 7.627, 18.231], [3.299, 9.399, 20.951], [7.182, 9.4, 22.423], [5.887, 7.648, 22.053], [0.635, 4.144, 22.054], [4.409, 0.65, 20.667], [1.882, 7.65, 20.466], [0.634, 7.645, 22.053], [3.074, 4.28, 16.941], [8.383, 2.382, 18.852], [0.638, 0.645, 22.054], [8.55, 9.398, 20.951], [9.421, 5.925, 14.824], [3.214, 9.41, 18.78], [9.662, 0.646, 20.666], [4.221, 2.643, 16.993], [7.132, 7.645, 20.466], [3.614, 2.729, 14.936], [1.933, 9.397, 22.424], [0.655, 0.998, 16.613], [7.184, 5.9, 22.426], [5.864, 5.757, 18.556], [3.352, 0.749, 16.879], [6.886, 4.067, 18.295], [3.091, 2.519, 18.786], [6.018, 2.187, 13.977], [1.794, 7.878, 18.353], [1.768, 4.146, 18.404], [3.298, 5.901, 20.952], [5.884, 0.648, 22.054], [4.741, 9.398, 22.478], [7.18, 2.397, 22.423], [5.962, 0.196, 13.389], [9.713, 2.402, 17.286], [9.992, 5.896, 22.476], [1.882, 4.148, 20.468], [5.868, 9.674, 17.827], [8.549, 2.395, 20.952], [8.549, 5.896, 20.951], [4.739, 2.402, 22.479], [8.176, 9.319, 18.796], [0.229, 6.893, 17.651], [7.752, 7.162, 16.644], [9.66, 4.144, 20.667], [5.82, 2.163, 18.281], [3.299, 2.4, 20.951], [7.132, 0.647, 20.467], [0.588, 2.357, 18.738], [5.884, 4.149, 22.055], [9.298, 5.766, 16.948], [7.129, 4.15, 20.468], [4.939, 9.94, 14.829], [1.882, 0.65, 20.466], [9.66, 7.647, 20.664], [4.241, 9.363, 16.672], [0.643, 9.527, 18.477], [2.712, 5.99, 18.83], [7.189, 0.593, 18.336], [0.3, 4.193, 16.94], [4.41, 7.65, 20.665], [9.992, 9.396, 22.478], [1.816, 0.66, 18.357], [8.429, 5.654, 18.763], [0.957, 9.841, 15.409], [2.317, 8.616, 16.408], [5.925, 5.948, 15.533], [8.938, 10.254, 10.073], [8.3, 3.915, 16.728], [6.265, 8.877, 12.059], [9.831, 8.998, 15.745], [8.578, 7.904, 15.085], [1.749, 4.119, 15.123], [4.204, 5.831, 17.664], [9.613, 8.796, 17.689], [7.128, 2.814, 15.648], [5.75, 3.881, 16.476], [8.789, 0.017, 15.211]]}, "run_times": ["melt and quench of 2 cells with the learned potential PET-MAD, 64 runs (156 atoms): 2,222 to 4,991 s each on 4 vCPUs (AMD EPYC, Intel Xeon).", "r²SCAN relaxation, 127 runs (156 atoms): 95 to 758 s each on 16 vCPUs (AMD EPYC, Intel Xeon).", "HSE06 single point, 4 runs (156 atoms): 324 to 595 s each on 16 vCPUs (AMD EPYC, Intel Xeon)."]}